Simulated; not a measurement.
{"fragment": "Ru(MeCp)2", "formula": "RuC12H14", "covered_by": "O*, 12 in the cell, or 7.5 a nm²", "abbreviations": {"MeCp": "methylcyclopentadienyl, C6H7"}, "face": "Ru(0001)", "about": "Part of a network of reactions for the thermal atomic layer deposition of Ru on itself. The slab was cut from the crystal at rev-vdW-DF2's lattice (a = 2.711, c = 4.276 Å), and is 6.4 Å thick, with its lowest 50% of atoms held. In rev-vdW-DF2's tests of this slab with Cl, CO and an adatom, a finer k-mesh than the energies' moved an energy of adsorption by up to 0.01 eV (0.5%), a wider cell (where the site was the same) by 0.01 eV (0.6%), and more held layers by 0.07 eV (3.3%), where the percentages are of those energies' mean size.", "method": "Plane-wave PAW DFT in our DFT code. rev-vdW-DF2 made the structures and vibrations, from starts that learned potentials proposed, and r²SCAN+rVV10, optB88-vdW and RPBE are single points on those structures. optB88-vdW is close kin to rev-vdW-DF2, so their agreement shows little. RPBE has no dispersion, so it binds large fragments too weakly, to the slab and to each other. A star marks what is adsorbed. Energies are electronic, with no zero-point energy unless they say so. PET-MAD ran with D3 dispersion. The slab is Ru100, with its lowest 50 atoms held, in a cell of 1.59 nm² by 27.5 Å, with a dipole correction. Its k-mesh is 2×2 shifted for structures and 3×3 shifted for energies, which are extrapolated from a Gaussian smearing of 0.2 eV. Each energy had a search for lower electronic states. rev-vdW-DF2's also tested for a magnet, and the other methods have spin only where it found one. In a bond or a structure the slab's atoms are marked (s) and the layer's (l), and z is from the slab's highest atom under the layer alone. Atoms count as bonded within 1.22 times the sum of their covalent radii plus 0.1 Å, and hollows of different stacking aren't told apart. Wavenumbers are with the slab held still, so by the reduced mass the stretch of a bond to one of its atoms is too low, by up to about half where that atom is much the lighter. The layer is held still too, so the stretch of a heavy atom's bond to one of its light atoms can be several times too low. The layer's copies are spectators, and whatever the equation names is added to them. Every structure has that same count, which stay whole on the slab but are arranged anew, and its energy is taken against the layer alone, as its own search arranged it, which needn't be the lowest way. What is added can squeeze the spectators into the rest of a small cell, which can cost more than on a wide face at this coverage. Only a metal atom that is added, bare or in a complex, may bond to spectators, and not if one of its ligands is their like. Any other bond to one counts as another species, and so as another step. Whether such a layer would form, or last at a process's temperature, isn't tested here.", "the_layer_alone_in_rev-vdW-DF2": {"copies_by_their_bonds": {"O to 3 Ru": 12}}, "known_errors": ["Against 9 binding energies of H, O and small molecules on Ru, Rh and Ir, derived from measurements, the mean absolute error was 0.33 eV (29% of the mean size) in rev-vdW-DF2, 0.49 (43%) in r²SCAN+rVV10, 0.33 (29%) in optB88-vdW and 0.29 (25%) in RPBE. In rev-vdW-DF2, all of them were too strong. RPBE's error is mostly that of NH₃ and two alkanes, which it binds too weakly or not at all. In rev-vdW-DF2, 7 differences between them of over 0.2 eV (0.61 on average) were 25% off, and 100% had the right sign. So rev-vdW-DF2 missed our pass mark (0.2 eV and 25%, with differences under 50% off and 85% right in sign). Trends between faces are barely tested. No measured case had a halogen, a precursor or a large ligand, or was on Mo or a compound.", "In all 26 whole reactions that were checked against tabulated enthalpies (of metal halides, carbonyls and RuO₄), all four methods put the way from the gaseous precursor to the film too far uphill, by a mean 1.6 to 1.9 eV a molecule (47% to 57% of the mean size). Their spread doesn't show this error, and how it's shared among the steps is unknown.", "That check is of clean faces. Among spectators only two values were checked, water's binding among O on Ru and CO's barrier to burning among O on Rh (with 0.44 of a layer, against the measured 0.5), and the mean absolute error was 0.18 eV (20% of the mean size) in rev-vdW-DF2, 0.33 (37%) in r²SCAN+rVV10, 0.18 (21%) in optB88-vdW and 0.27 (30%) in RPBE. These are too few for a pass.", "A lower arrangement may exist. A fragment that is no step's reactant has seldom had such a start.", "Of 161 random states and tops on covered faces, a search twice as long from another seed found one lower by over 0.1 eV for 29 (18%), by 1.12 eV at most, and only a higher one for 25. It found one for 1 of the 2 that had none.", "In 14 random cases with no spin in the narrower cells, VASP's r²SCAN+rVV10 gave the saddles' heights over their two ends within 0.008 eV of this program's on average (1.0% of their mean size), and 0.04 eV at worst."], "search": "The learned potential PET-MAD relaxed 56 starts, and then 32 changes to the lowest. The starts brought the free molecule down onto the layer or into a hole in it, or took its poses from the clean face, so a lower form may lie behind a barrier. Another learned potential relaxed the lowest again. DFT relaxed 5 of the proposed structures.", "reaction": "Ru(MeCp)2(g) → Ru(MeCp)2*", "its_energy_eV": {"covered": {"rev-vdW-DF2": -1.38, "r²SCAN+rVV10": -1.66, "optB88-vdW": -1.42, "RPBE": 0.49, "range": "2.15 eV, 174% of their mean size (0.28 eV without RPBE)", "signs": "differ, but only by RPBE's"}, "clean": {"rev-vdW-DF2": -1.3, "r²SCAN+rVV10": -1.64, "optB88-vdW": -1.27, "RPBE": 0.49}}, "rise_from_the_clean_face_eV": {"rev-vdW-DF2": -0.08, "r²SCAN+rVV10": -0.02, "optB88-vdW": -0.15, "RPBE": 0.0, "range": "0.15 eV, of values near zero (0.13 eV without RPBE)", "signs": "too near zero to tell"}, "in_rev-vdW-DF2": {"bonded": "C to 1 Ru (×2); C to 2 Ru; H to 1 Ru", "bonded_on_the_clean_face": "C to 1 Ru (×2); C to 2 Ru; H to 1 Ru", "bonds_to_the_slab_Å": {"C20–Ru(s)": [2.44], "C22–Ru(s)": [2.3, 2.5], "H23–Ru(s)": [1.94], "C24–Ru(s)": [2.38]}, "own_bonds_Å": {"Ru1–C6": 2.19, "C2–C6": 1.5, "Ru1–C7": 2.19, "C6–C7": 1.44, "Ru1–C9": 2.19, "C7–C9": 1.43, "Ru1–C11": 2.17, "C9–C11": 1.43, "Ru1–C13": 2.17, "C6–C13": 1.44, "C11–C13": 1.44, "Ru1–C19": 2.22, "C15–C19": 1.49, "Ru1–C20": 2.21, "C19–C20": 1.45, "Ru1–C22": 2.19, "C20–C22": 1.49, "C22–H23": 1.16, "Ru1–C24": 2.18, "C22–C24": 1.5, "Ru1–C26": 2.19, "C19–C26": 1.43, "C24–C26": 1.44}, "bader_charge_e": 0.27, "bader_charges_e": {"Ru1": 0.65, "C2": 0.04, "C6": -0.07, "C7": -0.1, "C9": -0.09, "C11": -0.1, "C13": -0.11, "C15": 0.04, "C19": -0.06, "C20": -0.21, "C22": -0.28, "C24": -0.22, "C26": -0.08}, "work_function_eV": {"the_layer_alone": 6.06, "with_it": 4.5}, "wavenumbers_cm-1": "27 33 44 62 66 100 111 127 158 169 182 196 252 309 322 345 384 404 415 439 447 533 560 580 598 606 614 757 771 800 815 816 825 850 854 859 887 893 906 920 963 971 1007 1013 1019 1024 1031 1035 1041 1112 1171 1216 1220 1228 1286 1321 1328 1361 1363 1375 1376 1423 1431 1435 1443 1446 1457 2358 2927 2936 2994 2995 3023 3031 3086 3099 3118 3129 3140 3143 3150", "to_the_nearest_spectators_Å": ["H25–O(l) 2.26", "H21–O(l) 2.42", "H3–O(l) 2.46"], "structure_Å": "Ru1 0.00 0.00 3.95; C2 2.56 -1.96 4.61; H3 2.48 -2.48 3.64; H4 3.30 -1.15 4.50; H5 2.95 -2.68 5.34; C6 1.24 -1.43 5.06; C7 -0.05 -2.02 4.80; H8 -0.22 -2.92 4.20; C9 -1.06 -1.23 5.42; H10 -2.13 -1.42 5.39; C11 -0.41 -0.13 6.08; H12 -0.90 0.65 6.65; C13 1.00 -0.26 5.86; H14 1.77 0.41 6.23; C15 -1.71 2.89 3.67; H16 -2.67 2.44 4.00; H17 -1.95 3.67 2.93; H18 -1.23 3.37 4.53; C19 -0.82 1.86 3.06; C20 -1.27 0.72 2.30; H21 -2.29 0.32 2.33; C22 -0.09 0.00 1.76; H23 -0.06 -1.16 1.80; C24 1.10 0.78 2.24; H25 2.14 0.43 2.24; C26 0.61 1.89 3.02; H27 1.24 2.66 3.46; Ru(s) -1.47 1.07 -0.11; Ru(s) 1.20 1.00 -0.13; Ru(s) -0.13 -1.29 -0.14; O(l) 3.92 -0.46 1.17; O(l) -4.22 -0.57 1.16; O(l) 2.47 -2.90 1.22"}, "run_times": ["a search for a fragment's layers with the learned potential PET-MAD (137 atoms): 3,325 s on 16 vCPUs (AMD EPYC).", "anneals by molecular dynamics, and relaxations with a learned potential, and not DFT (112 atoms): 113 s on one shared H100.", "relaxations with a learned potential, and not DFT, 2 runs (112 to 139 atoms): 1 to 2 s each on one shared H100.", "rev-vdW-DF2 relaxation of a slab in our DFT code, 9 runs (112 to 139 atoms): 83 to 3,984 s each on 16 vCPUs (AMD EPYC, Intel Xeon).", "rev-vdW-DF2 single point on a slab in our DFT code, with a search for lower electronic states, 5 runs (112 to 139 atoms): 66 to 2,118 s each on 16 vCPUs (AMD EPYC, Intel Xeon).", "a search for a fragment's poses with the learned potential PET-MAD (127 atoms): 1,724 s on 16 vCPUs (Intel Xeon).", "a search for a fragment's poses among spectators with the learned potential PET-MAD (139 atoms): 541 s on 16 vCPUs (Intel Xeon).", "r²SCAN+rVV10 single point on a slab in our DFT code, with a search for lower electronic states, 2 runs (112 to 139 atoms): 411 to 986 s each on 16 vCPUs (AMD EPYC, Intel Xeon).", "optB88-vdW single point on a slab in our DFT code, with a search for lower electronic states, 2 runs (112 to 139 atoms): 93 to 133 s each on 16 vCPUs (AMD EPYC).", "RPBE single point on a slab in our DFT code, with a search for lower electronic states, 2 runs (112 to 139 atoms): 111 to 272 s each on 16 vCPUs (AMD EPYC, Intel Xeon).", "rev-vdW-DF2 force constants of an adsorbate by finite differences in our DFT code, 5 runs (139 atoms): 1,470 to 3,048 s each on 16 vCPUs (AMD EPYC, Intel Xeon)."]}